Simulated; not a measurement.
{"formula": "Fe5Al2SiB2", "space_group": "Pm", "property": "plasma frequency and Fermi velocity", "method": {"name": "r²SCAN", "program": "The DFT code and BoltzTraP2 26.3.1", "known_error": "In our tests on 28 metals, its plasma frequencies missed the measured ones by 13% in the median and were mostly too high, most of all in the magnets Fe and FeSn, at 1.7 and 2.6 times the measured."}, "notes": ["BoltzTraP2 interpolated the bands from 2013 irreducible k-points. The sums over the Fermi surface are at 300 K, without spin–orbit coupling. The plasma frequency is Drude's, unscreened. All electrons are taken to have one mean free path λ, which isn't calculated. Correlations that make electrons heavier are left out.", "These are the figures of the magnetic order that is given, and can change much with that order.", "The remaining notes are on the crystal's structure and ground state.", "r²SCAN puts the magnetic metals Cr, Fe and Co too low in energy beside many of their compounds, so one that has been made can seem unstable, most of all where that element is among its competing phases.", "r²SCAN can give a metal moments that are too large, or that the real one lacks, and can choose the wrong order."], "caution": "The crystal's structure or ground state is in some doubt; see the notes after the results.", "values": {"plasma_frequency_eV": 1.45, "rms_fermi_velocity_1e5_m_per_s": 1.61, "resistivity_times_mean_free_path_1e-16_ohm_m2": 40.9, "lowest_plasma_frequency_eV": 1.12, "highest_plasma_frequency_eV": 1.92, "resistivity_times_mean_free_path_along_best_axis_1e-16_ohm_m2": 25.4, "resistivity_times_mean_free_path_along_worst_axis_1e-16_ohm_m2": 63.0, "spin_polarisation_of_current_percent": -2}, "structure": {"cell": {"a": 8.523, "b": 2.761, "c": 8.6, "beta": 90.19}, "sites": [["Fe", "1a", 0, 0, 0], ["Fe", "1a", 0.0465, 0, 0.2964], ["Fe", "1a", 0.1412, 0, 0.586], ["Fe", "1a", 0.2632, 0, 0.8593], ["Fe", "1a", 0.342, 0, 0.3558], ["Fe", "1a", 0.4989, 0, 0.0787], ["Fe", "1a", 0.5494, 0, 0.785], ["Fe", "1a", 0.6395, 0, 0.4933], ["Fe", "1a", 0.7633, 0, 0.2115], ["Fe", "1a", 0.8437, 0, 0.7185], ["Al", "1b", 0.235, 0.5, 0.1377], ["Al", "1b", 0.4058, 0.5, 0.5914], ["Al", "1b", 0.7387, 0.5, 0.9377], ["Al", "1b", 0.8885, 0.5, 0.4785], ["Si", "1b", 0.0449, 0.5, 0.7819], ["Si", "1b", 0.5485, 0.5, 0.2988], ["B", "1b", 0.1799, 0.5, 0.4147], ["B", "1b", 0.4357, 0.5, 0.915], ["B", "1b", 0.6777, 0.5, 0.6617], ["B", "1b", 0.9358, 0.5, 0.1617]], "relaxed_in": "r²SCAN", "starting_structure": "a calculated one from the Alexandria database"}, "ground_state": {"method": "r²SCAN", "program": "dft", "energy_above_hull_meV_per_atom": 85, "magnetic_order": "ferrimagnetic", "kind_of_order_is_decided_in_this_method": false}, "notes_on_the_results": {"notes": ["The plasma frequency is 1.92 eV along b, 1.18 at 9° from [10−1] and 1.12 at 9° from [101], with a root mean square of 1.45.", "The resistivity times λ is 25.4 × 10⁻¹⁶ Ω m² along b, 55.2 at 10° from [10−1] and 63.0 at 11° from [101], with a harmonic mean of 40.9.", "The mean plasma frequency is 1.02 eV for the majority spin and 1.04 eV for the minority spin, which add in squares. In these sums the two spins have 0.14 and 0.18 states per eV and atom, with root-mean-square velocities of 1.71 and 1.54 × 10⁵ m/s. With one relaxation time, the current's spin polarisation is 2%, in favour of the minority spin.", "The remaining notes are on the crystal's structure and ground state.", "The crystal's relaxation began in space group P4/mbm with 20 atoms in the primitive cell, and didn't keep that symmetry.", "The magnetic order is undecided, since the lowest states are too close to rank with confidence."]}, "run_times": {"this_property": ["r²SCAN single point with band energies, 12 runs (20 atoms, 416 k-points, spin-polarised): from 72 s (bands at 108 k-points) to 2.5 min (bands at 320 k-points) on 16 vCPUs (AMD EPYC), summing to 23 min.", "BoltzTraP2, band interpolation and Boltzmann transport, 4 runs (20 atoms, 18 bands): from 8 s (108 irreducible k-points) to 28 s (2,013 irreducible k-points) on 4 vCPUs (AMD EPYC), summing to 56 s.", "Together these used 6.2 vCPU-hours."]}}